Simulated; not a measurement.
{"formula": "C8H4FNO2", "space_group": "P2_1/c", "property": "effective masses", "method": {"name": "r²SCAN+rVV10 without spin–orbit coupling or phonons, as the bare bands' conductivity masses, averaged over each edge's carriers at 300 K", "program": "The DFT code and BoltzTraP2 26.3.1"}, "notes": ["A carrier's mass is the harmonic mean over directions.", "The distance to the next band is the least at one k-point, among the states within 0.1 eV of the edge.", "A density-of-states mass gives the effective density of states at 300 K, and can lie under the conductivity mass where a band isn't parabolic.", "Values are capped at 50 mₑ. A heavier mass is only rough, and the interpolation's noise can make it far too light.", "Coordinates of k are in the reciprocal axes of the conventional cell."], "caution": "The crystal's structure or ground state is in some doubt; see the notes after the results.", "values": {"electron_mass_mₑ": 13, "electron_masses_by_direction_mₑ": {"along a": 7.2, "along c": 21, "along b": 24}, "electron_density_of_states_mass_mₑ": 13, "effective_density_of_conduction_states_at_300_K_per_cm3": 1.2e+21, "conduction_bottom_at": "Γ", "distance_to_the_next_conduction_band_eV": 0.0, "hole_mass_mₑ": 17, "hole_masses_by_direction_mₑ": {"along a": 7.0, "along b": 42, "normal to the ab plane": "over 50"}, "hole_density_of_states_mass_mₑ": 13, "effective_density_of_valence_states_at_300_K_per_cm3": 1.2e+21, "valence_top_at": "zone-boundary point k = (0.5, 0.5, 0)", "distance_to_the_next_valence_band_eV": 0.0}, "structure": {"cell": {"a": 3.664, "b": 12.018, "c": 14.712, "beta": 89.02}, "sites": [["C", "4e", 0.009, 0.2164, 0.0677], ["C", "4e", 0.0173, 0.6782, 0.8915], ["C", "4e", 0.1185, 0.1622, 0.6941], ["C", "4e", 0.1679, 0.7252, 0.52], ["C", "4e", 0.1619, 0.1267, 0.1133], ["C", "4e", 0.2767, 0.2502, 0.7401], ["C", "4e", 0.2952, 0.1447, 0.2], ["C", "4e", 0.307, 0.6518, 0.0242], ["H", "4e", 0.1745, 0.0449, 0.0822], ["H", "4e", 0.2783, 0.5233, 0.928], ["H", "4e", 0.3859, 0.2357, 0.807], ["H", "4e", 0.4188, 0.0775, 0.2373], ["O", "4e", 0.2168, 0.6578, 0.5797], ["O", "4e", 0.4913, 0.6114, 0.0843], ["N", "4e", 0.1926, 0.6013, 0.9473], ["F", "4e", 0.0978, 0.0608, 0.7322]], "relaxed_in": "r²SCAN+rVV10", "starting_structure": "a measured one from the Crystallography Open Database"}, "ground_state": {"method": "r²SCAN+rVV10", "program": "dft", "energy_above_hull_meV_per_atom": 299, "magnetic_order": "none"}, "notes_on_the_results": {"notes": ["Holes, whose edge lies at the zone-boundary point k = (0.5, 0.5, 0): 6.95 mₑ along a, 42.2 along b and 85 normal to the ab plane, with a harmonic mean of 16.7. Their density-of-states mass, with all bands and valleys, is 13.2 mₑ. Two bands meet at the edge, to within 5 meV.", "The remaining notes are on the crystal's structure and ground state.", "Its volume ends 5% smaller than in the measured structure from which it began. The calculation leaves out thermal and zero-point expansion.", "In our tests on crystals of molecules, so narrow a gap in r²SCAN+rVV10 was typically 25 to 40% narrower than HSE06's, which may itself be too narrow."], "on_the_method": {"known_error": "We have no test on crystals of molecules or on bands as narrow as its electrons' and holes', whose masses depend strongly on the functional, and whose real carriers often hop as small polarons."}}, "run_times": {"this_property": ["r²SCAN+rVV10 single point with band energies, 5 runs (64 atoms, 20 k-points): from 17 s (bands at 32 k-points) to 1.8 min (bands at 320 k-points) on 16 vCPUs, summing to 3.7 min.", "BoltzTraP2, band interpolation and Boltzmann transport (64 atoms, 10 bands, 205 irreducible k-points): 6 s on 4 vCPUs (Intel Xeon).", "Together these used 60 vCPU-minutes."]}}